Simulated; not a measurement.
{"formula": "Ca3SiO", "space_group": "Pnma", "property": "surface energy and band edges", "of": {"face": "(0 1 0)", "terminations": ["CaSi, with Ca at 2.18 Å beneath it as cut", "Ca, with O at 0.17 Å beneath it as cut"]}, "method": {"name": "r²SCAN on a slab", "program": "dft"}, "notes": ["The cut breaks 18.1 Ca–Si (3.13 to 3.55 Å) and 4.5 Ca–O (2.36 Å) bonds per nm², for the two new faces together.", "The slab's two sides differ, so its energy and stress are their means, and any pair of numbers is in the order of the terminations.", "The slab is bare and stoichiometric. A learned potential (PET-OMat) chose its cut."], "caution": "Some of these results are doubtful; see the notes after them.", "structure": {"cell": {"a": 6.638, "b": 9.396, "c": 6.656}, "sites": [["Ca", "4c", -0.0016, 0.25, 0.035], ["Ca", "8d", 0.2366, 0.5177, 0.2634], ["Si", "4c", 0.0055, 0.25, 0.5009], ["O", "4a", 0, 0, 0]], "relaxed_in": "r²SCAN", "starting_structure": "a measured one from the Crystallography Open Database", "slab": {"atoms": 60, "thickness_A": 28.2, "surface_cell": {"a": 6.64, "b": 6.66, "gamma": 90.0}}}, "values": {"mean_surface_energy_J_per_m2": null, "ionisation_energy_eV": null, "electron_affinity_eV": null}, "ground_state": {"method": "r²SCAN", "program": "dft", "energy_above_hull_meV_per_atom": 0, "magnetic_order": "none"}, "notes_on_the_results": {"notes": ["As cut, the slab seems to have an electric field inside, from a polar cut or from charge that passes between its sides, and it wasn't relaxed. Another termination of this face needn't have one. Such a field tilts a slab's levels, and makes its energy depend on its thickness. So its figures are unreliable, and none is given as a value.", "The remaining notes are on the crystal's structure and ground state.", "In r²SCAN, a gap as narrow as this crystal's is often half the real one, or less."], "on_the_method": {"known_error": "None applies, since it gives no value."}}, "run_times": {"this_property": ["The learned potential PET-OMat, first guess at the structure, which DFT may not use (20 atoms): 9 s on 4 vCPUs (AMD EPYC).", "The learned potential PET-OMat, screening and relaxations of candidate slabs, 3 runs (at most 128 atoms): from 71 s (1 face) to 4.9 min (12 faces) on 16 vCPUs (AMD EPYC), summing to 7.3 min.", "r²SCAN relaxation in a fixed cell, 7 runs (cell with vacuum): from 51 s (40 atoms, 12 k-points, 5 steps) to 6.1 min (120 atoms, 18 k-points, 5 steps) on 16 vCPUs, summing to 14 min.", "r²SCAN single point, 14 runs: from 17 s (40 atoms, 60 k-points) to 10 min (120 atoms, 45 k-points, cell with vacuum) on 16 vCPUs, summing to 34 min.", "r²SCAN single point, 5 runs: from 21 s (20 atoms, 90 k-points) to 59 s (40 atoms, 6 k-points, cell with vacuum) on 4 vCPUs (AMD EPYC), summing to 3.0 min.", "r²SCAN single point with band energies, 3 runs (bands at 14 k-points, cell with vacuum): from 84 s (60 atoms, 15 k-points) to 12 min (120 atoms, 45 k-points) on 16 vCPUs (AMD EPYC), summing to 15 min.", "r²SCAN single point with band energies, 2 runs (20 atoms, bands at 1 k-point): 15 s (32 k-points) and 15 s (54 k-points) on 4 vCPUs (AMD EPYC).", "HSE06 single point (20 atoms, 32 k-points): 24 s on 16 vCPUs (AMD EPYC).", "HSE06 single point, 2 runs (40 atoms, 6 k-points, cell with vacuum): 13 to 18 min each on 16 vCPUs (AMD EPYC).", "HSE06 single point (80 atoms, 8 k-points, cell with vacuum): 85 min on 32 vCPUs (AMD EPYC).", "Together these used 73 vCPU-hours.", "These runs were for 4 cuts of its faces together."]}}